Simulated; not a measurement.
{"formula": "Ba2DySbO6", "space_group": "Fm-3m", "property": "point defect", "of": {"defect": "Zr on Dy's site"}, "method": {"name": "DD-RSH-CAM supercell at one k-point, with the atoms held where r²SCAN left them after a search in PBEsol, and corrected for its size", "program": "Our DFT code for the hybrid's energies, with VASP 6.6.1 for the search and the defect's orbitals, our DFT code for the band gap and the permittivities, and pydefect 0.10.1 for the correction", "known_error": "Seventeen donors' levels were 0.19 eV from measured ones on average, but the six deeper than 0.1 eV were 0.4 off and the worst 1.7. Those checks against measurement, and any on this hybrid's levels in the notes, took its energies from VASP, and weren't repeated with our DFT code's, which are used here."}, "notes": ["Charges from +1 to −1 were calculated, in a supercell of 60 atoms whose images lie 10.3 Å apart. There, at one mean-value k-point, away from Γ, VASP relaxed ten defect structures with PBEsol, and then, with r²SCAN, the best at each charge that the defect held. A relaxation stops, often at its first step in the second functional, once it is predicted to gain under 4 meV more in the first or 8 meV in the second, and that gain is counted. One that runs out of steps may have up to 50 meV left. The size correction (after Kumagai and Oba) uses a static permittivity of 22.", "Where Zr has a partly filled d or f shell, its levels are less sure, since its structures and spins come from semilocal functionals, and a hybrid too can misplace such a shell.", "Each charge's spin was chosen at a k-point that splits degenerate levels, and in PBEsol unless another came close there, so a higher one may be the true one. Only the nearest neighbours are listed, so longer bonds may be left out.", "In our tests on nine oxides of Zn, Cd or main-group metals, DD-RSH-CAM's gap was always wider than the measured one, by 0.7 eV on average. So this gap may be too wide, and levels may lie nearer one edge or both than is given.", "The remaining notes are on the crystal's structure and ground state.", "Dy is calculated as trivalent, with its 4f electrons held in the core, so their moment and levels are left out. Its PAW file is pslibrary's, regenerated with an added f projector that was set by agreement with VASP.", "The gap in r²SCAN is usually too narrow, but the 4f levels that are left out, above all Pr's and Tb's, can really lie inside a wide gap, and make the real one narrower still.", "The ground state's values with spin–orbit coupling are our DFT code's without it, plus the changes that VASP finds in r²SCAN, since our DFT code can't add it with our PAW files that hold 4f electrons in the core."], "caution": "Some of these results are doubtful; see the notes after them.", "structure": {"cell": {"a": 8.434}, "sites": [["Ba", "8c", 0.25, 0.25, 0.25], ["Dy", "4a", 0, 0, 0], ["Sb", "4b", 0.5, 0.5, 0.5], ["O", "24e", 0.2639, 0, 0]], "relaxed_in": "r²SCAN", "starting_structure": "a measured one from the Crystallography Open Database"}, "values": {"host_band_gap_eV": 7.07, "stable_charges": [1, -1], "transition_levels": [{"charges": "+1/-1", "above_valence_band_eV": 5.61, "below_conduction_band_eV": 1.46}]}, "ground_state": {"method": "r²SCAN", "program": "our DFT code", "energy_above_hull_meV_per_atom": 0, "magnetic_order_without_4f_moments": "none"}, "notes_on_the_results": {"notes": ["VASP then ran DD-RSH-CAM on four of the defect's structures and on the perfect cell, with the atoms held. Those are the states that were stable in r²SCAN or might become so, with any other spin that lay lowest in PBEsol but that neither of the two could hold, and the hybrid hasn't tested any other charge. The valence-band top is the perfect cell's highest level, moved by r²SCAN's step from its k-point to the true top, and the gap of 7.1 eV is DD-RSH-CAM's by our DFT code. These values leave out spin–orbit coupling, which hardly changes the ground state's gap. The 4f electrons of Dy are held in the core, so any band edge, level or trapping that they would bring is left out. DD-RSH-CAM's share of exact exchange falls from 100% at short range to 25% at long range, which is the inverse of the crystal's electronic permittivity, and is half way between at 0.3 Å. Our DFT code then ran each of VASP's DD-RSH-CAM supercells again, with its own PAW files, starting from VASP's spins, and sought no other spin. The hybrid's energies and forces, the potentials for its size corrections and the perfect cell's levels are all our DFT code's. VASP's runs give only the shapes and heights of the defect's orbitals, which decide whether a state counts, and the atoms' shares of the spin.", "As the Fermi level rises through the gap, the defect's charge goes from +1 to −1. (+1/−1) lies 5.61 eV above the valence-band top and 1.46 eV below the conduction-band bottom. It takes more than one electron at once (negative U), and there the charge 0 lies 0.63 eV higher.", "Counting from the valence-band top, the study from r²SCAN's energies, in HSE06's gap of 5.6 eV, has (+1/0) at 4.47 eV; (0/−1) unsettled at 4.71 eV. That puts (+1/0) 1.17 eV below HSE06's conduction-band bottom. That study's energy at a charge of 0 isn't plain r²SCAN's, whose self-interaction tends to spread a carrier. The trapped electron's energy is taken from its orbital, as calculated in the same structure without that carrier. Not all of that study's levels are settled.", "At a charge of +1, it has 6 O at 2.12 Å, where Dy had 6 O at 2.23 Å. At a charge of −1, it has 6 O at 1.89 to 2.17 Å, where Dy had 6 O at 2.23 Å.", "At a charge of −1, DD-RSH-CAM leaves a force of 1.4 eV/Å, net of any in the perfect cell, on an atom, so that state might gain up to some tenths of an eV by relaxing. With self-interaction taken out, the study in r²SCAN traps an electron 1.17 eV from the conduction-band bottom, at a charge of 0. Methods can differ by half an eV or more on such a carrier, even on one structure."]}, "run_times": {"this_property": ["Our DFT code, r²SCAN DFPT permittivity and Born charges with their ground state (10 atoms, 4×4×4 k-mesh, 4×4×4 k-mesh for the field's response in a reduced basis, 8×8×8 k-mesh for the sum of the electric susceptibility): 97 s on 4 vCPUs (AMD EPYC).", "Our DFT code, RPA@r²SCAN dielectric matrix at one q-point with its ground state (10 atoms, 4 k-points, 1,346 empty bands, 150 eV screening cutoff): 17 s on 16 vCPUs (Intel Xeon).", "Our DFT code, DD-RSH-CAM single point (10 atoms, 4×4×4 k-mesh): 25 s on 16 vCPUs (Intel Xeon).", "Our DFT code, DD-RSH-CAM's screened stand-in single point with band energies (10 atoms, 4×4×4 k-mesh, bands at 1 k-point): 33 s on 16 vCPUs (Intel Xeon).", "Our DFT code, r²SCAN single point (10 atoms, 4×4×4 k-mesh): 7 s on 4 vCPUs (Intel Xeon Platinum 8488C).", "Our DFT code, HSE06 single point with band energies (10 atoms, 4×4×4 k-mesh, bands at 1 k-point): 17 s on 16 vCPUs (Intel Xeon).", "Our DFT code, r²SCAN single point with band energies (10 atoms, 5×5×5 k-mesh, bands at 4 k-points): 6 s on 4 vCPUs (Intel Xeon).", "Our DFT code, r²SCAN DFPT Γ-point phonons, permittivity and Born charges with their ground state (10 atoms, 4×4×4 k-mesh, 4×4×4 k-mesh for the field's response in a reduced basis, 8×8×8 k-mesh for the sum of the electric susceptibility): 5.1 min on 4 vCPUs (Intel Xeon 6975P-C).", "pydefect, finite-size charge corrections, 17 runs: 2 to 3 s each on 4 vCPUs (AMD EPYC), summing to 45 s.", "Our DFT code, DD-RSH-CAM single point of a supercell, 5 runs (60 atoms, 1 k-point): from 2.5 min to 6.1 min (spin-polarised) on 4 vCPUs (Intel Xeon), summing to 19 min.", "Its runs, timed or not, include those on the perfect crystal, and the semilocal search for the defect's structures."]}}